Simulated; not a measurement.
{"formula": "BiN2F3", "space_group": "P2_1/m", "property": "electronic permittivity and Born charges", "method": {"name": "HSE06 perturbation theory, with the ions held, on the structure from r²SCAN+rVV10", "program": "dft", "known_error": "In our tests of HSE06 on 19 crystals without moments, the electronic permittivity was typically 2% from the measured one, and at worst 35% too low."}, "notes": ["The indices and the reflectance, at normal incidence, hold well below the gap and above the vibrations, and the polarisability is by Clausius and Mossotti's relation. A single permittivity is a mean over directions, and the single index and the reflectance follow from the mean electronic permittivity. The principal indices are listed lowest first, and the birefringence is their spread.", "Tensors have x along a and y in the plane of a and b, and a Born tensor is that of the atom at its site's listed position, with a row for each direction of the field. An element's sites are numbered in the structure's order.", "The structure's stability wasn't tested in HSE06.", "The values leave out spin–orbit coupling.", "The remaining notes are on the crystal's structure and ground state.", "Without spin–orbit coupling, the gap in r²SCAN+rVV10 of a compound of Pb, Bi or Po can be far wider than the real one, as it is in PbTe and Bi₂Te₃.", "With spin–orbit coupling a gap in r²SCAN+rVV10 is usually too narrow, so it needn't be nearer the real one than the gap without."], "caution": "The crystal's structure or ground state is in some doubt; see the notes after the results.", "structure": {"cell": {"a": 4.421, "b": 7.145, "c": 6.659, "beta": 86.03}, "sites": [["Bi", "2e", -0.0869, 0.25, 0.0629], ["N", "2e", 0.257, 0.25, 0.4631], ["N", "2e", 0.4801, 0.25, 0.5246], ["F", "2e", 0.399, 0.25, -0.0042], ["F", "4f", -0.0654, 0.0556, 0.8206]], "relaxed_in": "r²SCAN+rVV10", "starting_structure": "a calculated one from the Alexandria database"}, "values": {"electronic_permittivity": 2.32, "refractive_index": 1.52, "principal_refractive_indices": [1.431, 1.549, 1.588], "birefringence": 0.157, "reflectance_below_the_gap": 0.043, "electronic_polarisability_Å3_per_formula_unit": 7.67, "electronic_permittivity_tensor": [[2.51, 0, 0.06], [0, 2.4, 0], [0.06, 0, 2.06]], "born_charges_e": [{"site": "Bi", "mean": 4.01, "tensor": [[4.59, 0, 0.16], [0, 4.79, 0], [0.14, 0, 2.66]]}, {"site": "N1", "mean": -0.02, "tensor": [[0, 0, -0.12], [0, 0.05, 0], [-0.1, 0, -0.1]]}, {"site": "N2", "mean": -0.01, "tensor": [[-0.05, 0, 0.07], [0, 0.01, 0], [0.04, 0, 0.02]]}, {"site": "F1", "mean": -1.47, "tensor": [[-3.28, 0, 0.05], [0, -0.6, 0], [0.01, 0, -0.53]]}, {"site": "F2", "mean": -1.26, "tensor": [[-0.63, 0.14, -0.08], [0.35, -2.12, -0.56], [-0.05, -0.26, -1.02]]}]}, "ground_state": {"method": "r²SCAN+rVV10", "program": "dft", "energy_above_hull_meV_per_atom": 102, "magnetic_order": "none"}, "notes_on_the_results": {"notes": ["Light that passes straight through the layers has indices of 1.549 and 1.585, which differ by 0.036.", "The remaining notes are on the crystal's structure and ground state.", "The crystal's relaxation moved far from the starting structure."]}, "run_times": {"this_property": ["HSE06 single point (12 atoms, 12 k-points): 5 s on 16 vCPUs (AMD EPYC).", "HSE06 DFPT permittivity and Born charges with their ground state (12 atoms, 12 k-points, further k-points of its own for the field's response): 36 s on 16 vCPUs (AMD EPYC).", "Together these used 11 vCPU-minutes."]}}